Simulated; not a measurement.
{"formula": "CaCe(BO3)2", "space_group": "R-3", "property": "relaxed structure and formation energy", "method": {"name": "r²SCAN", "program": "dft", "known_error": "On oxides and halides in our tests, it missed measured formation enthalpies by 0.07 eV per atom and volumes by 1% on average. Its competing phases and elements may have used any of our builds. Put on one zero, their energies agreed within 0.13 meV per atom in nine of ten, but about one magnetic run in fifty ended in another state."}, "notes": ["A learned potential took the relaxation's first steps, and DFT finished it. No distortion of lower symmetry was looked for, except any that an order of spins or orbitals brings, so the crystal may be unstable against one.", "The hull is built from a list of measured and predicted phases of these elements, in the same method. Most of those were relaxed by a learned potential and then loosely by DFT, which in a few left the potential's cell as it was.", "The formation energy is relative to fcc Ca, fcc Ce, α-rhombohedral B and O₂ molecules.", "Our list of phases has no other structure of this formula, so none was compared.", "The gap in r²SCAN is typically 20 to 30% too narrow, by our tests."], "structure": {"cell": {"a": 5.027, "c": 16.92}, "sites": [["Ca", "3a", 0, 0, 0], ["Ce", "3b", 0, 0, 0.5], ["B", "6c", 0, 0, 0.248], ["O", "18f", 0.0094, 0.2786, 0.2476]], "relaxed_in": "r²SCAN", "before_relaxation": {"source": "a calculated one from the Alexandria database", "space_group": "R-3", "cell": {"a": 5.07, "c": 17.083}, "sites": [["Ca", "3a", 0, 0, 0], ["Ce", "3b", 0, 0, 0.5], ["B", "6c", 0, 0, 0.2476], ["O", "18f", 0.0117, 0.2793, 0.2474]]}}, "values": {"formation_energy_eV_per_atom": -3.114, "energy_above_hull_meV_per_atom": 55, "cohesive_energy_eV_per_atom": 6.66, "band_gap_eV": 2.02, "gap_is_direct": false, "least_direct_gap_eV": 2.04, "density_g_per_cm3": 4.01, "volume_Å3_per_atom": 12.34, "magnetic_order": "none", "dimensions_of_bonding": 3, "is_polar": false, "nearest_neighbours_Å": {"B–O": 1.38, "Ce–O": 2.27, "Ca–O": 2.37}, "neighbours": {"Ca": "6 O at 2.37 Å [CaO₆ octahedron, angles 87 to 93°]", "Ce": "6 O at 2.27 Å [CeO₆ octahedron]", "B": "3 O at 1.38 Å", "O": "1 B at 1.38 Å, 1 Ce at 2.27 Å and 1 Ca at 2.37 Å"}, "lowest_mixture_of_other_formulas": [{"formula": "CaB2O4", "space_group": "Pccn", "share_of_atoms": 0.7, "formation_energy_eV_per_atom": -2.935, "structure_is_from": "the Materials Project"}, {"formula": "CeO2", "space_group": "Fm-3m", "share_of_atoms": 0.3, "formation_energy_eV_per_atom": -3.718, "structure_is_from": "the Materials Project"}], "energy_above_that_mixture_meV_per_atom": 55}, "notes_on_the_results": {"notes": ["Through its 6 O, Ca shares corners with 6 Ce and 6 B. Through its 6 O, Ce shares corners with 6 Ca and 6 B. Through its 3 O, B shares corners with 3 Ca and 3 Ce.", "No moments survive from a start with parallel spins.", "The band gap is indirect, from Γ to the zone-boundary point k = (0, 0.5, 1). The least direct gap lies at the zone-boundary point k = (0, 0.5, 1). Here k is in the reciprocal axes of the conventional cell."]}, "run_times": {"relaxation_and_ground_state": ["The learned potential PET-MAD, first guess at the structure, which DFT may not use (10 atoms): 13 s on 4 vCPUs (AMD EPYC).", "r²SCAN single point, 2 runs (10 atoms): 11 s (81 k-points, spin-polarised) and 12 s (320 k-points) on 4 vCPUs (Intel Xeon).", "r²SCAN relaxation (10 atoms, 81 k-points, 5 steps): 11 s on 4 vCPUs (Intel Xeon).", "r²SCAN single point with band energies, 2 runs (10 atoms, 81 k-points): 10 s (bands at 27 k-points) and 15 s (bands at 91 k-points) on 4 vCPUs (Intel Xeon).", "Together these used 4.8 vCPU-minutes."]}}